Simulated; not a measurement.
{"title": "Si₂H₆(g) → Si₂H₅* + H*, at the two atoms of one dimer (bare Ge and bare Ge) on Ge(001)-2×1, strained by −1.5% in its plane", "sort": "dissociative adsorption", "process": "epitaxy on Ge from the vapour, or its doping, pretreatment or contamination", "equation": "Si₂H₆(g) → Si₂H₅* + H*", "surface": "Ge(001)-2×1, strained by −1.5% in its plane: rows of dimers, eight to a cell. It is clean. The site is the two atoms of one dimer (Ge and Ge), which are bare. In the equation, * marks a group on the surface.", "molecules": ["disilane"], "series": [{"series": "dissociative adsorption, as the strain changes (reaction: Si₂H₆(g) → Si₂H₅* + H*; crystal: Ge; face: (001)-2×1; cover of the other sites: none; at the two atoms of one dimer (bare Ge and bare Ge))", "what_changes": "the strain", "here": "strained by −1.5% in its plane"}, {"series": "dissociative adsorption, as the crystal changes (reaction: Si₂H₆(g) → Si₂H₅* + H*; face: (001)-2×1; cover of the other sites: none; site: the two atoms of one dimer; strain: strained by −1.5% in its plane)", "what_changes": "the crystal", "here": "Ge, at the two atoms of one dimer (bare Ge and bare Ge)"}, {"series": "dissociative adsorption, as the reaction changes (crystal: Ge; face: (001)-2×1; cover of the other sites: none; strain: strained by −1.5% in its plane; at the two atoms of one dimer (bare Ge and bare Ge))", "what_changes": "the reaction", "here": "Si₂H₆(g) → Si₂H₅* + H*"}], "method": {"slab": "The slab has 7 atomic layers, and was built, before its strain, at the bulk's r²SCAN+rVV10 lattice constants. Its lowest two layers are held, as is the underside's ending of H. The top's reconstruction and cover were chosen, and weren't tested against others. For this record DFT relaxed all but the 64 held atoms of the slab's 144 (Ge₁₁₂H₃₂), in a periodic cell of 15.76 by 15.76 Å at 90° (2.48 nm²) that is 27.5 Å high.", "dft": "Plane-wave PAW DFT in our DFT code, with a cutoff of 510 eV (around which the plane waves fade out), the single k-point (0.25, 0.25), Gaussian smearing of 0.02 eV and a dipole correction. Each gas is one molecule in a box, at the same cutoff. Structures were converged on r²SCAN+rVV10's own forces, to 0.03 eV/Å unless a doubt says otherwise, by our optimiser, in which a learned potential only chooses the next point. Each energy is then a single point with a search for lower electronic states, magnetic ones included. The values in HSE06-D3(BJ), rev-vdW-DF2 and RPBE are such single points on r²SCAN+rVV10's structures, and not those methods' own minima or saddles. RPBE has no dispersion term, so can put a state that dispersion binds, as it does a large adsorbed molecule, far too high.", "search": "Paths were searched with the potential PET-MAD (PET-MAD-S 1.6, learned from r²SCAN without spin), with D3(BJ) added. From 2 choices of reacting atoms it relaxed 234 poses with the bonds half made, tried to climb from 35 of them to saddles, and drove the bonds from 20 other starts, and found 14 paths, repeats included. Some of those tries were on this slab with its other bare atoms of group IV capped by H, since the potential can let them catch the fragments. A saddle from there was only a first guess on the bare slab. 3 of the lowest paths were then tried in DFT. The record gives one that runs downhill from the gas if there is one, and otherwise the lowest, preferring those without side reactions. Each saddle has a negative curvature in DFT, and was followed down on both sides. A lower path, or another reaction altogether, may exist. Any barrier between the gas and the path's start wasn't searched for in DFT.", "zero_point_terms": "They are harmonic, from the vibrations of 14 atoms at and around the reacting bonds, with all the others held. Each is for r²SCAN+rVV10's own states, and needn't suit a method whose value is between others.", "warnings": "The optimiser's points go through the program's interface for dynamics, which can warn of a trajectory's energy whenever the search jumps to an unrelated structure. A real change of electronic state at a given structure shows against its single point, and is then listed as a doubt."}, "known_errors": ["This sort of step missed our check against measurements. Against 3 measured activation energies of hydrides' and HCl's sticking on Si(001) and Ge(001), with zero-point terms added and the lowest of our mechanisms for each, r²SCAN+rVV10 was off by 0.33 eV on average (98% of their mean size), and too low in each. On the same structures the error was 0.26 eV (77%) in HSE06-D3(BJ), 0.21 eV (62%) in rev-vdW-DF2, 0.19 eV (57%) in RPBE. An apparent activation energy of sticking is only a rough measure of the saddle's energy from the gas.", "In 94 random steps of this kind, a second search with two to four times the tries found a path more than 0.1 eV lower, or one with no barrier, in 6, where barriers averaged 1.0 eV. Six slower ones hadn't ended, and neither search can find a mechanism that wasn't among its routes.", "On our structures, mostly of non-metals, VASP's single points repeated 133 of r²SCAN+rVV10's barriers to 0.008 eV on average (1% of their mean size), and 159 reaction energies to 0.012 eV (1%). A finer k-mesh moved such values by under 0.01 eV on average (under 1%), and by 0.17 eV at most.", "Energies are electronic ones, extrapolated to no smearing, with no zero-point, thermal or entropy terms and no spin–orbit coupling. They hold for this slab and coverage, and the slab's size wasn't varied for this case."], "reacting_bonds": {"site_and_mechanism": "Si₂H₅ goes to a surface Ge atom and H to the other", "bonds_to_form": ["Si146–Ge12", "H147–Ge11"], "bonds_to_break": ["Si146–H147"]}, "outcome": "One saddle was found on the path.", "values": [{"quantity": "barrier", "definition": "The energy of the saddle less that of the adsorbed complex. The path itself starts 0.07 eV above the latter, and no barrier between those two was calculated.", "eV": {"r²SCAN+rVV10": 0.5, "HSE06-D3(BJ)": 0.66, "rev-vdW-DF2": 0.59, "RPBE": 0.38}, "agreement": "The slab's 3 methods with dispersion span 0.16 eV, or 32% of r²SCAN+rVV10's value.", "zero_point_term_to_add_eV": {"r²SCAN+rVV10": -0.06}}, {"quantity": "saddle's energy from the gas", "definition": "The energy of the saddle less that of the reactants apart. It's negative where the saddle lies below the gas's level.", "eV": {"r²SCAN+rVV10": -0.03, "HSE06-D3(BJ)": -0.11, "rev-vdW-DF2": 0.18, "RPBE": 0.81}, "agreement": "The slab's 3 methods with dispersion disagree on the sign, and span 0.29 eV.", "zero_point_term_to_add_eV": {"r²SCAN+rVV10": -0.03}}, {"quantity": "reverse barrier", "definition": "The energy of the saddle less that of the path's end.", "eV": {"r²SCAN+rVV10": 1.75, "HSE06-D3(BJ)": 1.83, "rev-vdW-DF2": 1.54, "RPBE": 1.49}, "agreement": "The slab's 3 methods with dispersion span 0.29 eV, or 17% of r²SCAN+rVV10's value.", "zero_point_term_to_add_eV": {"r²SCAN+rVV10": -0.05}}, {"quantity": "largest rise", "definition": "Each method's own largest rise from one state to a later one, between the reactants and the products, among the states that it calculated. In r²SCAN+rVV10 it's from the adsorbed complex to the saddle.", "eV": {"r²SCAN+rVV10": 0.5, "HSE06-D3(BJ)": 0.66, "rev-vdW-DF2": 0.59, "RPBE": 0.81}, "agreement": "The slab's 3 methods with dispersion span 0.16 eV, or 32% of r²SCAN+rVV10's value.", "zero_point_term_to_add_eV": {"r²SCAN+rVV10": -0.06}}, {"quantity": "adsorption energy", "definition": "The energy of the adsorbed complex less that of the reactants apart. It's negative where the gas binds, before it reacts. Only places near the reacting sites were searched.", "eV": {"r²SCAN+rVV10": -0.53, "HSE06-D3(BJ)": -0.76, "rev-vdW-DF2": -0.41, "RPBE": 0.43}, "agreement": "The slab's 3 methods with dispersion agree on the sign, and span 0.35 eV, or 66% of r²SCAN+rVV10's value. RPBE, without dispersion, has the opposite sign to r²SCAN+rVV10.", "zero_point_term_to_add_eV": {"r²SCAN+rVV10": 0.02}}, {"quantity": "reaction energy", "definition": "The energy of the path's end less that of the reactants apart. It's negative where the step releases energy. The product is the minimum in which this path ends, and may not be the lowest.", "eV": {"r²SCAN+rVV10": -1.78, "HSE06-D3(BJ)": -1.94, "rev-vdW-DF2": -1.36, "RPBE": -0.68}, "agreement": "The slab's 3 methods with dispersion agree on the sign, and span 0.58 eV, or 33% of r²SCAN+rVV10's value. RPBE, without dispersion, has the same sign as r²SCAN+rVV10.", "zero_point_term_to_add_eV": {"r²SCAN+rVV10": 0.02}}], "rate_constants": {"about": "log₁₀ of rates in s⁻¹ over one saddle at one site, by harmonic transition-state theory. Each takes its method's energies, and r²SCAN+rVV10's quantum vibrations of the atoms that the zero-point terms cover, with those under 50 cm⁻¹ raised to that. The spread is that of the methods with dispersion. It isn't the whole error, since tunnelling, other paths, anharmonic motion and the other atoms' entropy are left out. None is given where a barrier is too low for the theory, or from a molecule that the method binds by under 3kT. They haven't been checked against measurements, and aren't rates of growth or etching.", "tables": [{"of": "From the gas over the saddle. It's for a free site and an ideal gas at 1 Torr, and holds while adsorbed molecules mostly desorb again. None is given where they would mostly fill the site.", "rates": [{"celsius": 300, "log10_per_second": {"r²SCAN+rVV10": 1.5, "HSE06-D3(BJ)": 2.2, "rev-vdW-DF2": -0.3, "RPBE": -5.8}, "spread_in_decades": 2.5}, {"celsius": 400, "log10_per_second": {"r²SCAN+rVV10": 1.5, "HSE06-D3(BJ)": 2.1, "rev-vdW-DF2": 0.0, "RPBE": -4.7}, "spread_in_decades": 2.1}, {"celsius": 500, "log10_per_second": {"r²SCAN+rVV10": 1.6, "HSE06-D3(BJ)": 2.1, "rev-vdW-DF2": 0.2, "RPBE": -3.9}, "spread_in_decades": 1.9}]}, {"of": "From the adsorbed complex over the saddle. The molecule can desorb instead, so this doesn't rank gases by how readily they react.", "rates": [{"celsius": 300, "log10_per_second": {"r²SCAN+rVV10": 8.3, "HSE06-D3(BJ)": 6.9, "rev-vdW-DF2": 7.5, "RPBE": null}, "spread_in_decades": 1.4}, {"celsius": 400, "log10_per_second": {"r²SCAN+rVV10": 8.9, "HSE06-D3(BJ)": 7.7, "rev-vdW-DF2": 8.2, "RPBE": null}, "spread_in_decades": 1.2}, {"celsius": 500, "log10_per_second": {"r²SCAN+rVV10": 9.3, "HSE06-D3(BJ)": 8.3, "rev-vdW-DF2": 8.8, "RPBE": null}, "spread_in_decades": 1.0}]}, {"of": "Backwards from the path's end over the saddle.", "rates": [{"celsius": 300, "log10_per_second": {"r²SCAN+rVV10": -1.9, "HSE06-D3(BJ)": -2.7, "rev-vdW-DF2": -0.1, "RPBE": 0.3}, "spread_in_decades": 2.6}, {"celsius": 400, "log10_per_second": {"r²SCAN+rVV10": 0.3, "HSE06-D3(BJ)": -0.3, "rev-vdW-DF2": 1.9, "RPBE": 2.3}, "spread_in_decades": 2.2}, {"celsius": 500, "log10_per_second": {"r²SCAN+rVV10": 2.0, "HSE06-D3(BJ)": 1.4, "rev-vdW-DF2": 3.3, "RPBE": 3.7}, "spread_in_decades": 1.9}]}]}, "notes": ["HSE06-D3(BJ)'s values are less sure, since the program warned of the path's end (dispersion reference change)."], "states": {"about": "All of these are r²SCAN+rVV10's, unless a key names another method. An atom's number is its place in the cell, and a bonded neighbour is any atom within about 1.3 times the sum of the covalent radii, which at a saddle can be a mere contact. Energies count from the surface before the step, with any arriving gas far away. An imaginary wavenumber is from DFT's curvature along a direction that the optimiser's model gave, so its size is a lower limit. Stiff vibrations are the harmonic ones above 1300 cm⁻¹, of the atoms around the reacting bonds alone. Bader's charges are left out where their basins were doubtful, and on a slab with covalent bonds between like atoms, where their signs can mislead. Löwdin's are on another scale, and are too positive by the electrons that their orbitals miss, as their mean shows. A slab's gap and edges are those of the whole thin slab at its k-points, surface states and underside included, so they aren't the material's own. Those points omit Γ, so they can overstate even the slab's gap, and serve only to compare states. Where a molecule has no bound empty level, its LUMO is a state of its box. The dipole is the whole cell's, and is positive where its positive end is on top.", "in_order": [{"state": "the surface before the step", "is": "a minimum", "bonded_neighbours_Å": {"Ge11": "Ge27 2.43, Ge23 2.43, Ge12 2.52", "Ge12": "Ge24 2.51, Ge28 2.51, Ge11 2.52"}, "loewdin_charges_e": {"Ge11": 0.21, "Ge12": -0.09, "mean of all atoms": 0.03}, "gap_eV": {"r²SCAN+rVV10": 0.79, "HSE06-D3(BJ)": 1.15}, "band_edges_from_the_vacuum_eV": {"r²SCAN+rVV10": {"highest_filled": -5.12, "lowest_empty": -4.32}, "HSE06-D3(BJ)": {"highest_filled": -5.21, "lowest_empty": -4.06}}, "dipole_e_Å": -0.1}, {"state": "the arriving gas", "is": "a molecule of Si₂H₆", "lengths_Å": {"Si146–H147": 1.48}, "stiff_vibrations_per_cm": [2209, 2214, 2215, 2216, 2224, 2225], "bonded_neighbours_Å": {"Si146": "H149 1.48, H148 1.48, H147 1.48, Si145 2.34", "H147": "Si146 1.48"}, "loewdin_charges_e": {"Si146": 0.4, "H147": -0.07, "mean of all atoms": 0.05}, "homo_lumo_gap_eV": {"r²SCAN+rVV10": 7.19, "HSE06-D3(BJ)": 7.45}}, {"state": "the adsorbed complex", "is": "a minimum off the path, the lowest that was found with the gas whole, which may lie at another site", "energy_eV": -0.53, "lengths_Å": {"Si146–H147": 1.58, "H147–Ge11": 1.91, "Si146–Ge11": 3.04}, "stiff_vibrations_per_cm": [1677, 2198, 2219, 2225, 2230, 2250], "bonded_neighbours_Å": {"Ge11": "H147 1.91, Ge23 2.45, Ge27 2.46, Ge12 2.57", "Si146": "H148 1.48, H149 1.48, H147 1.58, Si145 2.34", "H147": "Si146 1.58, Ge11 1.91"}, "loewdin_charges_e": {"Ge11": 0.19, "Si146": 0.44, "H147": -0.07, "mean of all atoms": 0.03}, "gap_eV": {"r²SCAN+rVV10": 0.79, "HSE06-D3(BJ)": 1.15}, "dipole_e_Å": 0.13}, {"state": "the path's start", "is": "a minimum", "energy_eV": -0.46, "lengths_Å": {"Si146–Ge12": 3.64, "H147–Ge11": 1.96, "Si146–H147": 1.54}}, {"state": "the saddle", "is": "a saddle", "energy_eV": -0.03, "lengths_Å": {"Si146–Ge12": 2.77, "H147–Ge11": 1.68, "Si146–H147": 1.77}, "angles_deg": {"H147–Si146–Ge12": 79, "Si146–H147–Ge11": 122}, "imaginary_wavenumber_per_cm": 221, "stiff_vibrations_per_cm": [1561, 1946, 2117, 2191, 2212, 2220], "bonded_neighbours_Å": {"Ge11": "H147 1.68, Ge23 2.44, Ge27 2.46, Ge12 2.52", "Ge12": "Ge24 2.46, Ge28 2.48, Ge11 2.52, Si146 2.77", "Si146": "H149 1.48, H148 1.50, H147 1.77, Si145 2.35, Ge12 2.77", "H147": "Ge11 1.68, Si146 1.77"}, "loewdin_charges_e": {"Ge11": 0.13, "Ge12": -0.16, "Si146": 0.43, "H147": -0.05, "mean of all atoms": 0.03}, "gap_eV": {"r²SCAN+rVV10": 0.85, "HSE06-D3(BJ)": 1.22}, "dipole_e_Å": 0.05}, {"state": "the path's end", "is": "a minimum", "energy_eV": -1.78, "lengths_Å": {"Si146–Ge12": 2.38, "H147–Ge11": 1.54, "Si146–H147": 4.03}, "stiff_vibrations_per_cm": [1886, 2039, 2182, 2197, 2204, 2216], "bonded_neighbours_Å": {"Ge11": "H147 1.54, Ge23 2.44, Ge27 2.44, Ge12 2.50", "Ge12": "Si146 2.38, Ge24 2.44, Ge28 2.45, Ge11 2.50", "Si146": "H148 1.49, H149 1.49, Si145 2.34, Ge12 2.38", "H147": "Ge11 1.54"}, "loewdin_charges_e": {"Ge11": 0.09, "Ge12": -0.01, "Si146": 0.29, "H147": -0.02, "mean of all atoms": 0.03}, "gap_eV": {"r²SCAN+rVV10": 0.81, "HSE06-D3(BJ)": 1.18}, "dipole_e_Å": 0.11}]}, "structures": {"about": "Positions in Å of the reacting groups and the atoms that hold them, with the vacuum along +z. The slab is periodic in its plane, so two bonded atoms may be printed a cell apart. The minima and saddles are r²SCAN+rVV10's.", "the path's start": "Ge11 8.81 7.86 15.10; Ge12 11.26 7.90 15.83; Ge23 7.98 5.76 14.17; Ge24 11.74 6.05 14.21; Ge27 7.96 9.98 14.22; Ge28 11.73 9.74 14.19; Si145 10.13 6.05 18.77; Si146 8.55 7.71 18.26; H147 7.97 7.54 16.84; H148 7.34 7.63 19.11; H149 9.10 9.09 18.30; H150 10.77 5.46 17.57; H151 11.18 6.68 19.62; H152 9.46 4.98 19.54", "the saddle": "Ge11 8.70 7.85 15.16; Ge12 11.17 7.82 15.63; Ge23 7.97 5.75 14.15; Ge24 11.71 5.99 14.09; Ge27 7.96 10.00 14.22; Ge28 11.74 9.77 14.21; Si145 11.34 5.57 18.25; Si146 9.73 7.25 17.93; H147 8.44 7.70 16.81; H148 8.52 6.79 18.68; H149 10.14 8.54 18.54; H150 11.58 4.76 17.00; H151 12.63 6.22 18.57; H152 10.96 4.58 19.29", "the path's end": "Ge11 8.52 7.86 15.38; Ge12 11.02 7.85 15.43; Ge23 7.98 5.80 14.20; Ge24 11.69 5.94 14.06; Ge27 7.99 9.94 14.22; Ge28 11.74 9.83 14.17; Si145 12.59 5.18 17.64; Si146 12.01 7.45 17.56; H147 8.06 7.85 16.85; H148 11.11 7.80 18.69; H149 13.28 8.21 17.71; H150 11.47 4.33 17.03; H151 13.78 4.92 16.80; H152 12.78 4.62 19.00"}, "run_times": ["relaxations with the learned potential PET-MAD and D3(BJ) (144 atoms): 49 s on 8 vCPUs (AMD EPYC).", "r²SCAN+rVV10 relaxation in our DFT code, with the learned potential PET-MAD choosing the steps, 5 runs (144 to 152 atoms): 142 to 225 s each on 16 vCPUs (AMD EPYC).", "r²SCAN+rVV10 single point in our DFT code, with a search for lower electronic states, 8 runs (144 to 152 atoms): 218 to 511 s each on 16 vCPUs (AMD EPYC, Intel Xeon).", "search for the step's paths with the learned potential PET-MAD and D3(BJ), 2 runs (152 to 166 atoms): 4,183 to 4,739 s each on 16 vCPUs (AMD EPYC).", "r²SCAN+rVV10 relaxation of a molecule in our DFT code, with the learned potential PET-MAD choosing the steps (8 atoms): 16 s on 8 vCPUs (AMD EPYC).", "r²SCAN+rVV10 single point of a molecule in our DFT code, with a search for lower electronic states (8 atoms): 25 s on 8 vCPUs (AMD EPYC).", "r²SCAN+rVV10 search for saddles and their ends in our DFT code, with the learned potential PET-MAD choosing the steps (152 atoms): 3,616 s on 16 vCPUs (Intel Xeon).", "rev-vdW-DF2 single point of a molecule in our DFT code, with a search for lower electronic states (8 atoms): 11 s on 8 vCPUs (AMD EPYC).", "RPBE single point of a molecule in our DFT code, with a search for lower electronic states (8 atoms): 6 s on 8 vCPUs (AMD EPYC).", "HSE06-D3(BJ) single point of a molecule in our DFT code, with a search for lower electronic states (8 atoms): 13 s on 8 vCPUs (AMD EPYC).", "rev-vdW-DF2 single point in our DFT code, with a search for lower electronic states (144 atoms): 296 s on 16 vCPUs (AMD EPYC).", "RPBE single point in our DFT code, with a search for lower electronic states (144 atoms): 194 s on 16 vCPUs (AMD EPYC).", "HSE06-D3(BJ) single point in our DFT code, with a search for lower electronic states (144 atoms): 33 s on one H200.", "rev-vdW-DF2 single points on 3 structures in our DFT code, with a search for lower electronic states (152 atoms): 955 s on 16 vCPUs (AMD EPYC).", "RPBE single points on 3 structures in our DFT code, with a search for lower electronic states (152 atoms): 569 s on 16 vCPUs (AMD EPYC).", "HSE06-D3(BJ) single points on 3 structures in our DFT code, with a search for lower electronic states (152 atoms): 108 s on one H200.", "r²SCAN+rVV10 force constants by finite differences in our DFT code, 4 runs (144 to 152 atoms): 1,958 to 7,994 s each on 16 vCPUs (AMD EPYC, Intel Xeon).", "r²SCAN+rVV10 force constants by finite differences in our DFT code (8 atoms): 80 s on 8 vCPUs (AMD EPYC)."]}